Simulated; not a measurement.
{"molecule": "Si(allyl)Me3", "what": "How (allyl)trimethylsilane ionises, takes up an electron and breaks into ions, in the gas", "formula": "C6H14Si", "ligands": {"allyl": "allyl", "Me": "methyl"}, "about": "Each species is calculated as one molecule in vacuum, in its lowest form found. Molecules are chosen to fill series, and some have never been made.", "series": ["The ions of M(allyl)Me3, in the gas", "The ions of SiMe3X, in the gas", "The ions of Si(allyl)X3, in the gas", "Ions by the loss of allyl from M(allyl)Me3, in the gas", "Ions by the loss of X from SiMe3X, in the gas", "Ions by the loss of allyl from Si(allyl)X3, in the gas", "Ions by the loss of Me from M(allyl)Me3, in the gas", "Ions by the loss of Me from SiMe3X, in the gas", "Ions by the loss of X from Si(allyl)X3, in the gas"], "method": {"program": "PySCF 2.15.1, with density fitting. Our own code converges most of its orbitals, by direct minimisation, moves the atoms, and does some of its sums in a faster order.", "structures": "Relaxed in ωB97X-D3(BJ) and def2-TZVP (def2-SVP on C and H past 12 atoms), with core potentials beyond Kr, and with diffuse s and p functions for an anion. Differences of its forces gave the harmonic vibrations. Hirshfeld's charges and spins rest on spherical, spin-restricted Hartree–Fock atoms in their ground configurations, with fractional fillings.", "search": "A neutral's shapes, conformers and spins were searched with the learned potential OrbMol-v2, and then with DFT. Each ion was relaxed in its likely spins, first in def2-SVP, from the neutral's structure, from forms that the potential proposed and, with up to 8 atoms, from stretched and bent ones. It's the lowest form that any start reached, even if its bonds changed. Other isomers weren't searched for, and may lie lower. For Si(allyl)Me2, a low form with other bonds that the search had passed over was then tried in ωB97M-V. Whatever its spin, such a further form is given only if, with the shared terms, it's over 0.05 eV below the first in ωB97M-V, and below it in another functional too.", "energies": "Differences of single points on those structures, with all electrons and scalar relativity (X2C), in x2c-TZVPPall with diffuse s, p and d functions (on H, x2c-TZVPall with a diffuse s). Each electronic state is the lowest found in ωB97X-D3(BJ), and the other methods start from it. Open shells are unrestricted, and so is a singlet where that was found to lower it. The main method is ωB97M-V, whose VV10 term is added after convergence, and B2GP-PLYP is a double hybrid. Each species has the spin that is lowest in ωB97M-V, unless all three other functionals put another lower. PBE0, and r²SCAN more so, tend to spread a hole or an extra electron too widely, which makes such ions too stable. An anion counts only if it holds its electron, in ωB97M-V and at its own structure, since the energy of one that doesn't depends on the basis.", "CCSD(T)": "On BHandHLYP's determinant of the same state, in x2c-QZVPPall with diffuse s to f functions (on H, x2c-TZVPPall with diffuse s and p). The empty orbitals are cut to the natural ones with fillings over about 10⁻⁴, and MP2 adds the rest. The valence is correlated, with the outer core of groups 1 to 12 and the filled d shell of groups 13 and 14. It isn't extrapolated to a complete basis.", "shared_terms": "Every method's value includes the same spin–orbit shift, from two-component X2C with Boettger's screening, in a split-valence basis, with 30% exact and 70% non-collinear Slater exchange, whose spin part is scaled where a transition metal's spin would otherwise change. In tests that scaling itself lowered a state by up to 0.14 eV (2% of an ionisation energy), and which states had it isn't recorded. The shift can also miss much of a degenerate level's lowering, which matters most in small radicals of heavy metals. Adiabatic values and thresholds are for 0 K, with the same unscaled zero-point energies. Vertical ones have none. An affinity is positive where the anion lies below the neutral.", "neutrals_whose_search_was_refined_in_PBE0-D3(BJ)_in_dft": ["Si(allyl)Me3", "SiMe3", "allyl", "CH3"]}, "checks_against_measurements": ["On 58 measured vertical ionisation energies of main-group molecules (all closed-shell, and mostly halides, hydrides and organics), ωB97M-V is off by a mean of 0.14 eV (1.3%), which passes the limit of 3% that was set beforehand, as do its trends. It had no case like this one, so this counts as unchecked.", "On 34 measured adiabatic ionisation energies of main-group molecules (mostly small hydrides, halides and alkyls, and none of Ga, In, Sn or Zn), ωB97M-V is off by a mean of 0.16 eV (1.6%), which passes the limit of 3% that was set beforehand, as do its trends. It had no case like this one, so this counts as unchecked.", "On 16 measured thresholds of dissociative ionisation (of halomethanes, three hydrides and three carbonyls), ωB97M-V is off by a mean of 0.25 eV (2.1%), which passes the limit of 3% that was set beforehand, as do its trends. It had no case like this one, so this counts as unchecked.", "Vertical affinities and the other thresholds have no check of their own."], "check_of_the_search": "120 of these molecules, of up to 25 atoms, were drawn at random and calculated again from other starts, with twice the search. Of 63 main-group ones, 59 kept their ionisation energies and adiabatic affinity within 0.05 eV (about 0.5% of an ionisation energy), and in 1 a value changed by over 0.2 eV or only one search found the ion. Of 57 with a transition metal, 54 kept their ionisation energies and adiabatic affinity within 0.05 eV (about 0.5% of an ionisation energy), and in none a value changed by over 0.2 eV or only one search found the ion.", "check_in_a_second_code": "Psi4 1.11 repeated ωB97M-V's single points for 56 small molecules drawn at random, from its own first guess and with no search for the electronic state. Of 99 adiabatic ionisation energies and affinities, 88 agree within 0.02 eV (about 0.2% of an ionisation energy, or 1% of an affinity), and 9 differ by over 0.1 eV. In 8 of those Psi4's total energies are the higher, as they would be if it stopped in a higher state. The median difference is 0.3 meV. ", "ionisation": {"vertical_ionisation_energy": {"eV": {"ωB97M-V": 8.88, "PBE0-D3(BJ)": 8.7, "r²SCAN-D4": 8.59, "B2GP-PLYP-D3(BJ)": 8.9, "CCSD(T)": 9.09}, "agreement": "They agree on its sign, and span 0.50 eV (6% of ωB97M-V's).", "of_which_eV": {"spin–orbit": 0.0}}, "adiabatic_ionisation_energy": {"eV": {"ωB97M-V": 8.18, "PBE0-D3(BJ)": 8.03, "r²SCAN-D4": 7.93, "B2GP-PLYP-D3(BJ)": 8.19, "CCSD(T)": 8.36}, "agreement": "They agree on its sign, and span 0.43 eV (5% of ωB97M-V's).", "of_which_eV": {"zero-point": -0.03, "spin–orbit": 0.0}}, "the_ion's_relaxation_from_the_neutral's_structure_in_ωB97M-V_eV": -0.68, "the_orbital_that_is_emptied_in_ωB97M-V": {"percent_on": {"C 2p": 87, "Si 3p": 6, "H 1s": 4}, "rms_radius_Å": 1.9, "without_that_electron_it_is_a": "doublet"}}, "attachment": {"notes": ["At the neutral's structure, Si(allyl)Me3⁻ isn't bound in these calculations, so no vertical affinity is given.", "No form of Si(allyl)Me3⁻ was found that holds its electron and lies less than 1 eV above Si(allyl)Me3, in ωB97X-D3(BJ) and without zero-point energy."]}, "breaking": {"a_threshold_is": "The least energy that an electron has to bring, for two parts at rest in their lowest forms. An ion can appear later than that, since no barrier or rate of breaking is calculated, and attachment happens only at the molecule's resonances, which aren't calculated either. A negative threshold means that the step gives out energy. To break a bond into neutrals or an ion pair, an electron usually has to excite the molecule first, which can take several eV more than the energy given. Only the breaks that are listed were calculated, and another, such as one within a ligand or the loss of H2 or HX, may need less.", "breaks": [{"parts": [{"species": "SiMe3", "name": "trimethylsilyl radical", "spins": {"SiMe3": "doublet", "SiMe3⁺": "singlet", "SiMe3⁻": "singlet"}, "in_ωB97M-V_eV": {"adiabatic ionisation energy": 6.05, "adiabatic electron affinity": 0.92}}, {"species": "allyl", "name": "allyl radical", "spins": {"allyl": "doublet", "allyl⁺": "singlet", "allyl⁻": "singlet"}, "in_ωB97M-V_eV": {"adiabatic ionisation energy": 8.01, "adiabatic electron affinity": 0.49}}], "thresholds": [{"bond dissociation energy at 0 K": "Si(allyl)Me3 → SiMe3 + allyl", "eV": {"ωB97M-V": 3.34, "PBE0-D3(BJ)": 3.08, "r²SCAN-D4": 2.89, "B2GP-PLYP-D3(BJ)": 3.24, "CCSD(T)": 3.31}, "agreement": "They agree on its sign, and span 0.45 eV (13% of ωB97M-V's).", "of_which_eV": {"zero-point": -0.15, "spin–orbit": 0.0}}, {"dissociative ionisation": "e⁻ + Si(allyl)Me3 → SiMe3⁺ + allyl + 2 e⁻", "eV": {"ωB97M-V": 9.39, "PBE0-D3(BJ)": 9.31, "r²SCAN-D4": 9.18, "B2GP-PLYP-D3(BJ)": 9.4, "CCSD(T)": 9.56}, "agreement": "They agree on its sign, and span 0.38 eV (4% of ωB97M-V's).", "of_which_eV": {"zero-point": -0.17, "spin–orbit": 0.0}, "dissociation_energy_of_Si(allyl)Me3⁺_into_these_in_ωB97M-V_eV": 1.21}, {"dissociative ionisation": "e⁻ + Si(allyl)Me3 → SiMe3 + allyl⁺ + 2 e⁻", "eV": {"ωB97M-V": 11.35, "PBE0-D3(BJ)": 11.26, "r²SCAN-D4": 11.19, "B2GP-PLYP-D3(BJ)": 11.21, "CCSD(T)": 11.4}, "agreement": "They agree on its sign, and span 0.21 eV (2% of ωB97M-V's).", "of_which_eV": {"zero-point": -0.09, "spin–orbit": 0.0}, "dissociation_energy_of_Si(allyl)Me3⁺_into_these_in_ωB97M-V_eV": 3.18}, {"dissociative attachment": "e⁻ + Si(allyl)Me3 → SiMe3⁻ + allyl", "eV": {"ωB97M-V": 2.42, "PBE0-D3(BJ)": 2.36, "r²SCAN-D4": 2.2, "B2GP-PLYP-D3(BJ)": 2.46, "CCSD(T)": 2.39}, "agreement": "They agree on its sign, and span 0.26 eV (11% of ωB97M-V's).", "of_which_eV": {"zero-point": -0.21, "spin–orbit": 0.0}}, {"dissociative attachment": "e⁻ + Si(allyl)Me3 → SiMe3 + allyl⁻", "eV": {"ωB97M-V": 2.86, "PBE0-D3(BJ)": 2.68, "r²SCAN-D4": 2.55, "B2GP-PLYP-D3(BJ)": 2.77, "CCSD(T)": 2.83}, "agreement": "They agree on its sign, and span 0.31 eV (11% of ωB97M-V's).", "of_which_eV": {"zero-point": -0.23, "spin–orbit": 0.0}}, {"ion pair": "e⁻ + Si(allyl)Me3 → SiMe3⁺ + allyl⁻ + e⁻", "eV": {"ωB97M-V": 8.91, "PBE0-D3(BJ)": 8.91, "r²SCAN-D4": 8.84, "B2GP-PLYP-D3(BJ)": 8.93, "CCSD(T)": 9.09}, "agreement": "They agree on its sign, and span 0.25 eV (3% of ωB97M-V's).", "of_which_eV": {"zero-point": -0.25, "spin–orbit": 0.0}}]}, {"parts": [{"species": "Si(allyl)Me2", "name": "(allyl)dimethylsilicon", "spins": {"Si(allyl)Me2": "doublet", "Si(allyl)Me2⁺": "singlet", "Si(allyl)Me2⁻": "singlet"}, "in_ωB97M-V_eV": {"adiabatic ionisation energy": 5.86, "adiabatic electron affinity, to Si(allyl)Me2⁻ (rearranged)": 0.95}, "notes": ["Si(allyl)Me2⁻ has 2 stretched or broken Si–C bonds (2.93, 3.85 Å).", "In the search's def2-SVP, the lowest form with the neutral's bonds is a singlet 1.1 eV higher, which may not be a minimum."]}, {"species": "CH3", "name": "methyl radical", "spins": {"CH3": "doublet", "CH3⁺": "singlet", "CH3⁻": "singlet"}, "in_ωB97M-V_eV": {"adiabatic ionisation energy": 9.74, "adiabatic electron affinity": 0.05}}], "thresholds": [{"bond dissociation energy at 0 K": "Si(allyl)Me3 → Si(allyl)Me2 + CH3", "eV": {"ωB97M-V": 3.84, "PBE0-D3(BJ)": 3.63, "r²SCAN-D4": 3.47, "B2GP-PLYP-D3(BJ)": 3.83, "CCSD(T)": 3.9}, "agreement": "They agree on its sign, and span 0.43 eV (11% of ωB97M-V's).", "of_which_eV": {"zero-point": -0.27, "spin–orbit": 0.0}}, {"dissociative ionisation": "e⁻ + Si(allyl)Me3 → Si(allyl)Me2⁺ + CH3 + 2 e⁻", "eV": {"ωB97M-V": 9.7, "PBE0-D3(BJ)": 9.61, "r²SCAN-D4": 9.5, "B2GP-PLYP-D3(BJ)": 9.69, "CCSD(T)": 9.82}, "agreement": "They agree on its sign, and span 0.32 eV (3% of ωB97M-V's).", "of_which_eV": {"zero-point": -0.17, "spin–orbit": 0.0}, "dissociation_energy_of_Si(allyl)Me3⁺_into_these_in_ωB97M-V_eV": 1.52}, {"dissociative ionisation": "e⁻ + Si(allyl)Me3 → Si(allyl)Me2 + CH3⁺ + 2 e⁻", "eV": {"ωB97M-V": 13.58, "PBE0-D3(BJ)": 13.62, "r²SCAN-D4": 13.62, "B2GP-PLYP-D3(BJ)": 13.61, "CCSD(T)": 13.71}, "agreement": "They agree on its sign, and span 0.13 eV (1% of ωB97M-V's).", "of_which_eV": {"zero-point": -0.23, "spin–orbit": 0.0}, "dissociation_energy_of_Si(allyl)Me3⁺_into_these_in_ωB97M-V_eV": 5.4}, {"dissociative attachment": "e⁻ + Si(allyl)Me3 → Si(allyl)Me2⁻ (rearranged) + CH3", "eV": {"ωB97M-V": 2.9, "PBE0-D3(BJ)": 2.84, "r²SCAN-D4": 2.68, "B2GP-PLYP-D3(BJ)": 2.86, "CCSD(T)": 2.82}, "agreement": "They agree on its sign, and span 0.22 eV (8% of ωB97M-V's).", "of_which_eV": {"zero-point": -0.27, "spin–orbit": 0.0}}, {"dissociative attachment": "e⁻ + Si(allyl)Me3 → Si(allyl)Me2 + CH3⁻", "eV": {"ωB97M-V": 3.79, "PBE0-D3(BJ)": 3.7, "r²SCAN-D4": 3.6, "B2GP-PLYP-D3(BJ)": 3.88, "CCSD(T)": 3.84}, "agreement": "They agree on its sign, and span 0.28 eV (7% of ωB97M-V's).", "of_which_eV": {"zero-point": -0.3, "spin–orbit": 0.0}}, {"ion pair": "e⁻ + Si(allyl)Me3 → Si(allyl)Me2⁺ + CH3⁻ + e⁻", "eV": {"ωB97M-V": 9.65, "PBE0-D3(BJ)": 9.68, "r²SCAN-D4": 9.63, "B2GP-PLYP-D3(BJ)": 9.74, "CCSD(T)": 9.77}, "agreement": "They agree on its sign, and span 0.14 eV (1% of ωB97M-V's).", "of_which_eV": {"zero-point": -0.2, "spin–orbit": 0.0}}]}], "notes": ["In ωB97M-V the lowest dissociative ionisation here is e⁻ + Si(allyl)Me3 → SiMe3⁺ + allyl + 2 e⁻, at 9.39 eV. It's the lowest in the other methods too.", "In ωB97M-V the lowest dissociative attachment here is e⁻ + Si(allyl)Me3 → SiMe3⁻ + allyl, at 2.42 eV. It's the lowest in the other methods too."]}, "structures": [{"species": "Si(allyl)Me3", "spin": "singlet", "in_ωB97X-D3(BJ)": {"parts": [{"part": "Si", "count": 1, "Hirshfeld_charge_e": 0.39}, {"part": "allyl", "count": 1, "distances_Å": {"Si–C": [1.889, 2.812, 3.712]}, "Hirshfeld_charge_e": -0.1}, {"part": "Me", "count": 3, "distances_Å": {"Si–C": 1.873}, "Hirshfeld_charge_e": -0.09}], "angles_degrees": {"C–Si–C": [110], "C–Si–allyl": [90, 99, 135]}, "zero_point_energy_eV": 4.965, "atoms_Å": "Si 0.000 0.000 0.000; C -1.405 -1.097 -0.626; C -1.210 -1.477 -2.064; C -0.725 -2.642 -2.505; H -1.448 -1.995 0.014; H -2.355 -0.552 -0.493; H -1.454 -0.701 -2.802; H -0.577 -2.831 -3.572; H -0.463 -3.450 -1.813; C 0.180 1.483 -1.131; H 0.452 1.172 -2.152; H 0.968 2.161 -0.766; H -0.758 2.058 -1.188; C 1.585 -0.994 0.003; H 2.441 -0.377 0.319; H 1.799 -1.387 -1.003; H 1.514 -1.851 0.692; C -0.408 0.571 1.738; H -0.543 -0.287 2.416; H -1.337 1.163 1.754; H 0.399 1.200 2.147"}}, {"species": "Si(allyl)Me3⁺", "spin": "doublet", "⟨S²⟩_in_ωB97M-V": 0.77, "starts_relaxed": {"by the learned potential": 24, "by DFT": 2}, "in_ωB97X-D3(BJ)": {"parts": [{"part": "Si", "count": 1, "Hirshfeld_charge_e": 0.47, "Hirshfeld_spin": 0.1}, {"part": "allyl", "count": 1, "distances_Å": {"Si–C": [2.122, 2.766, 3.561]}, "Hirshfeld_charge_e": 0.52, "Hirshfeld_spin": 0.84}, {"part": "Me", "count": 3, "distances_Å": {"Si–C": 1.847}, "Hirshfeld_charge_e": 0.0, "Hirshfeld_spin": 0.01}], "angles_degrees": {"C–Si–C": [114, 115], "C–Si–allyl": [87, 97, 125]}, "zero_point_energy_eV": 4.939, "atoms_Å": "Si 0.000 0.000 0.000; C -1.930 -0.506 -0.724; C -1.645 -0.829 -2.063; C -1.378 -2.126 -2.503; H -2.172 -1.319 -0.027; H -2.401 0.463 -0.518; H -1.610 -0.016 -2.798; H -1.193 -2.336 -3.560; H -1.369 -2.967 -1.802; C 0.601 1.352 -1.104; H 0.869 0.990 -2.108; H 1.511 1.784 -0.654; H -0.132 2.168 -1.200; C 0.981 -1.565 -0.059; H 1.929 -1.390 0.478; H 1.235 -1.867 -1.085; H 0.470 -2.397 0.449; C -0.478 0.540 1.702; H -0.962 -0.265 2.275; H -1.137 1.421 1.690; H 0.447 0.820 2.234"}}], "run_times": ["ωB97X-D3(BJ) relaxations of a neutral species, with its vibrations, and its single points in four functionals and with spin–orbit coupling, and its ions at that structure, its Hartree–Fock orbitals and its dipole in small fields, in PySCF, 2 runs (17 to 21 atoms): 448 to 620 s each on 8 vCPUs (AMD EPYC, Intel Xeon).", "CCSD(T) in a quadruple-zeta basis, in PySCF, 8 runs (17 to 21 atoms): 184 to 4,491 s each on 16 vCPUs (AMD EPYC, Intel Xeon).", "search over the ions' shapes, conformers and spins, with the learned potential OrbMol-v2, 5 runs (4 to 21 atoms): 24 to 111 s each on 4 vCPUs (AMD EPYC).", "ωB97X-D3(BJ) relaxations of a cation, with its vibrations, and its single points in four functionals and with spin–orbit coupling, in PySCF, 2 runs (17 to 21 atoms): 295 to 807 s each on 8 vCPUs (AMD EPYC).", "ωB97X-D3(BJ) relaxations of an anion, in PySCF (21 atoms): 357 s on 8 vCPUs (AMD EPYC).", "ωB97X-D3(BJ) relaxations of a neutral species, with its vibrations, and its single points in four functionals and with spin–orbit coupling, and its ions at that structure, its Hartree–Fock orbitals and its dipole in small fields, in PySCF, 4 runs (4 to 17 atoms): 35 to 549 s each on 4 vCPUs (AMD EPYC).", "CCSD(T) in a quadruple-zeta basis, in PySCF, 3 runs (13 atoms): 74 to 508 s each on 8 vCPUs (AMD EPYC).", "ωB97X-D3(BJ) relaxations of a cation, with its vibrations, and its single points in four functionals and with spin–orbit coupling, in PySCF, 3 runs (4 to 13 atoms): 17 to 216 s each on 4 vCPUs (AMD EPYC).", "ωB97X-D3(BJ) relaxations of an anion, with its vibrations, and its single points in four functionals and with spin–orbit coupling, in PySCF, 3 runs (4 to 13 atoms): 29 to 260 s each on 4 vCPUs (AMD EPYC).", "CCSD(T) in a quadruple-zeta basis, in PySCF, 6 runs (4 to 8 atoms): 9 to 119 s each on 4 vCPUs (AMD EPYC).", "search over shapes, conformers and spins, with the learned potential OrbMol-v2 (17 atoms): 42 s on 4 vCPUs (AMD EPYC).", "ωB97X-D3(BJ) relaxations of an anion, with its vibrations, and its single points in four functionals and with spin–orbit coupling, in PySCF (17 atoms): 489 s on 8 vCPUs (Intel Xeon)."]}